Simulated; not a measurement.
{"material": "amorphous In₄₂Sn₂₇Ge₁₈Zr₁₃ oxide", "nominal_atomic_percent": {"Ge": 6.45, "In": 15.05, "O": 64.16, "Sn": 9.68, "Zr": 4.66}, "how_its_cells_were_made": "The learned potential PET-MAD-S 1.6 cooled 6 melts of about 101 atoms (starting temperature 3500 to 4000 K) at 77 to 87 K/ps, with its pressure corrected to DFT's, to 45% of their starting temperature, and then to 300 K in a few ps. VASP, in r²SCAN+rVV10 without spin, then relaxed each glass's atoms and volume at 0 K. Springs kept the hot anions from pairing. So fast a quench leaves more disorder than a real glass has, and the composition may really crystallise or unmix.", "cell": "Number 1 of 6. One cell's values scatter about the glass's.", "atoms_in_the_cell": {"Ge": 6, "In": 16, "O": 66, "Sn": 10, "Zr": 5}, "structure": {"method": "A learned potential's quench, last relaxed in r²SCAN+rVV10 by our DFT code.", "cubic_cell_side_angstrom": 10.998, "positions_angstrom": {"Ge": [[0.26, 8.1, 7.59], [0.22, 8.66, 2.67], [9.89, 3.51, 0.85], [4.16, 4.41, 0.47], [7.08, 1.42, 4.59], [3.25, 0.14, 2.17]], "In": [[8.17, 8.1, 1.04], [1.75, 2.68, 2.88], [8.83, 0.61, 10.3], [10.3, 2.88, 5.35], [1.35, 5.49, 1.23], [1.52, 9.17, 10.96], [6.91, 4.08, 2.57], [3.64, 2.86, 8.11], [7.69, 8.43, 8.81], [3.74, 0.9, 5.06], [6.08, 2.55, 10.17], [4.32, 4.45, 4.83], [4.19, 10.36, 9.37], [9.79, 0.43, 2.54], [10.34, 6.47, 10.11], [2.75, 6.57, 9.04]], "O": [[5.11, 1.2, 8.7], [6.26, 2.82, 4.07], [7.64, 0.44, 3.24], [10.41, 6.77, 5.03], [1.42, 6.94, 6.98], [7.6, 4.59, 6.82], [7.99, 7.08, 4.69], [0.81, 8.03, 9.27], [2.84, 9.66, 7.78], [9.56, 7.78, 7.49], [0.29, 9.69, 6.89], [3.01, 4.33, 1.79], [4.93, 4.0, 6.79], [4.02, 6.01, 10.77], [1.05, 7.57, 1.21], [2.31, 0.57, 3.57], [8.48, 10.26, 1.06], [3.08, 9.4, 1.92], [1.47, 2.37, 8.93], [5.79, 5.35, 3.81], [10.13, 5.38, 0.96], [2.64, 4.68, 8.01], [4.39, 6.9, 7.72], [4.44, 7.19, 2.3], [3.38, 8.4, 10.17], [8.64, 1.46, 5.43], [4.9, 0.5, 2.68], [10.24, 9.96, 3.97], [7.12, 1.43, 0.49], [5.75, 3.88, 0.94], [7.48, 10.39, 9.33], [1.16, 5.42, 9.99], [5.88, 0.75, 5.77], [8.17, 10.13, 6.74], [9.18, 8.08, 10.27], [6.55, 7.67, 10.6], [3.17, 2.88, 4.42], [10.09, 2.99, 7.49], [4.02, 3.19, 10.18], [9.14, 4.6, 4.8], [7.68, 6.17, 2.18], [9.87, 5.36, 8.37], [7.13, 7.01, 7.44], [2.91, 1.3, 6.94], [1.38, 8.06, 3.87], [3.11, 6.25, 4.67], [10.78, 0.4, 9.42], [0.63, 5.13, 3.24], [10.12, 1.53, 0.78], [8.92, 3.63, 2.32], [9.73, 7.76, 2.5], [5.58, 9.58, 7.82], [5.14, 7.89, 5.0], [0.83, 4.3, 6.05], [0.21, 1.01, 6.24], [2.19, 10.95, 9.96], [6.49, 8.83, 2.22], [2.48, 1.39, 1.15], [3.44, 9.69, 5.09], [9.21, 3.34, 10.25], [0.37, 10.07, 1.58], [10.86, 2.06, 3.5], [5.13, 10.11, 0.25], [6.67, 4.42, 9.27], [7.67, 1.87, 8.6], [0.72, 3.33, 0.82]], "Sn": [[4.25, 8.66, 6.67], [4.84, 8.03, 0.52], [3.36, 8.19, 3.69], [8.49, 3.71, 8.41], [9.8, 10.66, 5.78], [5.92, 5.46, 7.72], [1.2, 6.01, 5.07], [6.54, 10.84, 1.59], [6.76, 0.3, 7.64], [1.0, 1.51, 10.72]], "Zr": [[8.8, 6.23, 6.27], [0.69, 4.19, 8.13], [6.41, 7.23, 3.57], [1.36, 0.29, 7.79], [9.53, 5.76, 3.21]]}}, "density": {"method": "The volume that VASP's r²SCAN+rVV10 gave after the learned potential's quench.", "known_error": "It was 4% from the measured density (root mean square) in 45 oxide glasses and dense films.", "g_per_cm3": 6.21}, "thermal_conductivity": {"method": "Calculated by the harmonic theory of Allen and Feldman, in r²SCAN+rVV10 without spin, by our plane-wave PAW DFT code. That relaxed the cell's atoms again at its volume, to 0.003 eV/Å, and found its force constants by perturbation theory, at 500 eV and Γ. They were interpolated to 4×4×4 wavevectors, with the long-ranged forces of the Born charges. A mode's diffusivity sums its couplings to the others by the heat flux, and we gave that sum's delta function a Gaussian's standard deviation of 1 meV, which is four spacings of the lower half of the modes. The modes have Bose–Einstein statistics, and the structure is frozen at every temperature. Anharmonicity, the long free paths of sound waves, any electrons' heat and a film's interfaces are left out.", "known_error": "It usually reads low, and it failed its check on films. For about 55 bulk oxide glasses at room temperature, it gave a median 0.8 of the measured value, and 0.65 to 1.1 for eight in ten. About a quarter of those were measured as diffusivities, which we multiplied by our own heat capacities. For 19 oxide and nitride films the median was 0.8 too, but that range was 0.5 to 1.6, and it predicted the changes between one laboratory's films no better than assuming none. In–Zn and In–Ga–Zn oxides read 0.45 to 0.75, and no oxide of Hf or Zr could be checked. Other temperatures are nearly unchecked, and the cold values can be much lower still, as Si₃N₄'s was at 100 K.", "at_300_k_w_per_m_k": 0.782, "along_x_y_and_z_at_300_k_w_per_m_k": [0.797, 0.765, 0.782], "by_temperature_w_per_m_k": {"100 K": 0.429, "150 K": 0.571, "200 K": 0.668, "250 K": 0.735, "300 K": 0.782, "400 K": 0.838, "500 K": 0.869, "600 K": 0.888}}, "dielectric_response": {"method": "Perturbation theory in r²SCAN+rVV10 by our DFT code, on a shifted 2×2×2 mesh, with the ions' part from the harmonic modes at Γ. One soft mode can dominate that part in a cell.", "known_error": "These weren't themselves checked against measurements. In 356 oxide cells both constants were a median 2% above those of a method in VASP, whose static constant erred by about 25% against measured oxides. That one was 1.6 to 1.8 times too high for five of nine films with much La or Zr, and only 0.4 to 0.6 of the four highest measured constants, those of Nb₂O₅, SrTa₂O₆, LaLuO₃ and a bismuth borate.", "electronic_dielectric_constant": 4.2, "static_dielectric_constant": 16.4, "mean_born_charges_e": {"Ge": 3.53, "In": 3.39, "O": -2.13, "Sn": 4.07, "Zr": 4.89}}, "run_times": ["r²SCAN+rVV10 relaxation, perturbation theory with a field and Allen–Feldman sums in our DFT code (103 atoms): 730 s on 16 vCPUs (AMD EPYC)."]}